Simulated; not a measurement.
{"material": "amorphous Nb₀.₆Si₀.₄O₂.₃ on 4H-SiC", "family": "amorphous insulators on GaN and silicon carbide", "design": {"channel": "4H-SiC", "host": "Nb", "guest": "Si", "share": 0.4, "nitrogen": 0}, "what": "one periodic stack of amorphous Nb₀.₆Si₀.₄O₂.₃ and 4H-SiC(0001), with two interfaces", "formula": "Nb18C120H24O81Si132", "method": "Quenched from the melt with the learned potential PET-MAD, and partly relaxed in r²SCAN with the channel's inner planes held. The barriers use this stack's line-up, HSE06 edges for the channel, and dielectric-dependent PBE0 edges for the vibrating glass. The channel is two mirrored halves, whose backs are capped with hydrogen and face each other across a gap.", "check_against_measurements": {"summary": "Barriers for holes were compared with 18 photoemission values from three groups, mostly of simple oxides on GaN. A change of insulator within one group's values was 0.63 eV off, against 1.03 eV for predicting no change, but among the metal oxides alone it was hardly better than predicting no change. Barriers for electrons failed the same check (1.6 eV off, no better than no change), and oxynitrides, the interface's own dipole and the other properties are unchecked.", "properties": {"barrier for holes": {"bar": "missed, with an error in a change of 0.63 eV, where 0.5 was allowed and predicting no change gives 1.03", "least_change_taken_as_resolved": "0.65 eV"}}, "failed": {"barrier for electrons": "an error in a change of 1.63 eV, against a bar of 0.50 and 1.60 for predicting no change"}}, "known_limit": "Against 12 measured cases on GaN and SiC, ten of this method's conduction edges were within about 0.8 eV, as often high as low. MgO's was about 3 eV too low, and that of an oxide of Al and Ti 1.5 eV too high. So a change in the barrier for electrons between insulators was no better than predicting none.", "caveats": ["By our own rule, a cell is partly crystallised if its cations' strongest Bragg peak is over half a perfect crystal's. Glassy ones have 0.15 to 0.4 of it, and some lie between.", "The hybrid's gaps of these glasses can miss those of real films by about 2 eV either way. Silica's is 9.9 eV against a measured 8.9 (Afanas'ev and Stesmans, 2000), and MgO's barriers on GaN are 2.3 eV for holes and 0.1 for electrons, against a measured 1.2 and 2.8 (Supardan and colleagues, 2019)."], "quench_ps": 13.8, "partly_crystallised": false, "strongest_bragg_peak_of_the_cations": 0.248, "barriers_ev": {"electrons": 0.724, "holes": 2.278}, "r2scan_gap_at_one_k_point_ev": 2.269, "largest_force_left_ev_angstrom": 0.52, "structure_from_learned_potential": {"lattice_angstrom": [[9.228, 5.328, 0.0], [-9.228, 5.328, 0.0], [0.0, 0.0, 48.717]], "sites_fractional": [["Si", 0.9972, 0.5023, 0.5626], ["Si", 0.1683, 0.8373, 0.5637], ["Si", 0.0022, 0.0072, 0.5625], ["Si", 0.1717, 0.3372, 0.5626], ["Si", 0.334, 0.6615, 0.5635], ["Si", 0.3372, 0.1708, 0.5618], ["Si", 0.5007, 0.502, 0.5619], ["Si", 0.666, 0.8392, 0.5637], ["Si", 0.4991, 0.001, 0.5609], ["Si", 0.6668, 0.3357, 0.5613], ["Si", 0.8344, 0.6677, 0.5626], ["Si", 0.8293, 0.1662, 0.5632], ["C", 0.1682, 0.6684, 0.5511], ["C", 0.333, 0.0017, 0.5495], ["C", 0.1698, 0.1707, 0.5494], ["C", 0.3344, 0.4998, 0.5485], ["C", 0.4977, 0.8316, 0.5497], ["C", 0.5018, 0.3369, 0.5488], ["C", 0.6677, 0.6713, 0.551], ["C", 0.833, 0.0021, 0.5498], ["C", 0.6667, 0.1689, 0.5488], ["C", 0.833, 0.5018, 0.5487], ["C", 0.0011, 0.837, 0.5506], ["C", 0.0005, 0.3339, 0.5515], ["Si", 0.1672, 0.6673, 0.5115], ["Si", 0.3329, 1.0, 0.5108], ["Si", 0.1673, 0.1676, 0.5108], ["Si", 0.3334, 0.4997, 0.5105], ["Si", 0.4994, 0.8324, 0.511], ["Si", 0.5002, 0.334, 0.5105], ["Si", 0.6668, 0.6679, 0.5113], ["Si", 0.8329, 0.0002, 0.5111], ["Si", 0.6669, 0.1671, 0.5105], ["Si", 0.8333, 0.5003, 0.5105], ["Si", 0.0003, 0.834, 0.5113], ["Si", 0.9999, 0.3331, 0.5115], ["C", 0.1667, 0.5, 0.498], ["C", 0.3333, 0.8333, 0.498], ["C", 0.1667, 1.0, 0.498], ["C", 0.3333, 0.3333, 0.498], ["C", 0.5, 0.6667, 0.498], ["C", 0.5, 0.1667, 0.498], ["C", 0.6667, 0.5, 0.498], ["C", 0.8333, 0.8333, 0.498], ["C", 0.6667, 1.0, 0.498], ["C", 0.8333, 0.3333, 0.498], ["C", 0.0, 0.6667, 0.498], ["C", 0.0, 0.1667, 0.498], ["Si", 0.1667, 0.5, 0.4591], ["Si", 0.3333, 0.8333, 0.4591], ["Si", 0.1667, 1.0, 0.4591], ["Si", 0.3333, 0.3333, 0.4591], ["Si", 0.5, 0.6667, 0.4591], ["Si", 0.5, 0.1667, 0.4591], ["Si", 0.6667, 0.5, 0.4591], ["Si", 0.8333, 0.8333, 0.4591], ["Si", 0.6667, 1.0, 0.4591], ["Si", 0.8333, 0.3333, 0.4591], ["Si", 0.0, 0.6667, 0.4591], ["Si", 0.0, 0.1667, 0.4591], ["C", 0.1667, 0.6667, 0.4462], ["C", 0.3333, 0.0, 0.4462], ["C", 0.1667, 0.1667, 0.4462], ["C", 0.3333, 0.5, 0.4462], ["C", 0.5, 0.8333, 0.4462], ["C", 0.5, 0.3333, 0.4462], ["C", 0.6667, 0.6667, 0.4462], ["C", 0.8333, 0.0, 0.4462], ["C", 0.6667, 0.1667, 0.4462], ["C", 0.8333, 0.5, 0.4462], ["C", 0.0, 0.8333, 0.4462], ["C", 0.0, 0.3333, 0.4462], ["Si", 0.1667, 0.6667, 0.4075], ["Si", 0.3333, 0.0, 0.4075], ["Si", 0.1667, 0.1667, 0.4075], ["Si", 0.3333, 0.5, 0.4075], ["Si", 0.5, 0.8333, 0.4075], ["Si", 0.5, 0.3333, 0.4075], ["Si", 0.6667, 0.6667, 0.4075], ["Si", 0.8333, 0.0, 0.4075], ["Si", 0.6667, 0.1667, 0.4075], ["Si", 0.8333, 0.5, 0.4075], ["Si", 0.0, 0.8333, 0.4075], ["Si", 0.0, 0.3333, 0.4075], ["C", 1.0, 0.5, 0.3947], ["C", 0.1667, 0.8333, 0.3947], ["C", 0.0, 0.0, 0.3947], ["C", 0.1667, 0.3333, 0.3947], ["C", 0.3333, 0.6667, 0.3947], ["C", 0.3333, 0.1667, 0.3947], ["C", 0.5, 0.5, 0.3947], ["C", 0.6667, 0.8333, 0.3947], ["C", 0.5, 1.0, 0.3947], ["C", 0.6667, 0.3333, 0.3947], ["C", 0.8333, 0.6667, 0.3947], ["C", 0.8333, 0.1667, 0.3947], ["Si", 1.0, 0.5, 0.3558], ["Si", 0.1667, 0.8333, 0.3558], ["Si", 0.0, 0.0, 0.3558], ["Si", 0.1667, 0.3333, 0.3558], ["Si", 0.3333, 0.6667, 0.3558], ["Si", 0.3333, 0.1667, 0.3558], ["Si", 0.5, 0.5, 0.3558], ["Si", 0.6667, 0.8333, 0.3558], ["Si", 0.5, 1.0, 0.3558], ["Si", 0.6667, 0.3333, 0.3558], ["Si", 0.8333, 0.6667, 0.3558], ["Si", 0.8333, 0.1667, 0.3558], ["C", 0.1667, 0.6667, 0.3428], ["C", 0.3333, 0.0, 0.3428], ["C", 0.1667, 0.1667, 0.3428], ["C", 0.3333, 0.5, 0.3428], ["C", 0.5, 0.8333, 0.3428], ["C", 0.5, 0.3333, 0.3428], ["C", 0.6667, 0.6667, 0.3428], ["C", 0.8333, 0.0, 0.3428], ["C", 0.6667, 0.1667, 0.3428], ["C", 0.8333, 0.5, 0.3428], ["C", 0.0, 0.8333, 0.3428], ["C", 0.0, 0.3333, 0.3428], ["H", 0.1667, 0.6667, 0.3209], ["H", 0.3333, 0.0, 0.3209], ["H", 0.1667, 0.1667, 0.3209], ["H", 0.3333, 0.5, 0.3209], ["H", 0.5, 0.8333, 0.3209], ["H", 0.5, 0.3333, 0.3209], ["H", 0.6667, 0.6667, 0.3209], ["H", 0.8333, 0.0, 0.3209], ["H", 0.6667, 0.1667, 0.3209], ["H", 0.8333, 0.5, 0.3209], ["H", 0.0, 0.8333, 0.3209], ["H", 0.0, 0.3333, 0.3209], ["Si", 0.9953, 0.5017, 0.9997], ["Si", 0.1622, 0.8344, 0.9995], ["Si", 0.9985, 0.0, 0.0002], ["Si", 0.1646, 0.3334, 0.9984], ["Si", 0.3305, 0.6672, 0.9994], ["Si", 0.3343, 0.1728, 0.9993], ["Si", 0.5031, 0.5001, 0.0021], ["Si", 0.6644, 0.8285, 0.0], ["Si", 0.4976, 0.0028, 0.9994], ["Si", 0.6693, 0.3375, 0.0014], ["Si", 0.8334, 0.6687, 0.0014], ["Si", 0.8216, 0.1615, 0.997], ["C", 0.165, 0.6679, 0.0121], ["C", 0.3305, 0.0019, 0.0115], ["C", 0.1652, 0.1683, 0.0122], ["C", 0.332, 0.5004, 0.0122], ["C", 0.4982, 0.8343, 0.0118], ["C", 0.5, 0.3329, 0.0139], ["C", 0.6669, 0.6665, 0.0143], ["C", 0.8304, 0.0001, 0.0116], ["C", 0.6636, 0.1665, 0.0129], ["C", 0.8338, 0.5034, 0.0143], ["C", 0.999, 0.835, 0.0137], ["C", 0.995, 0.3308, 0.0103], ["Si", 0.1663, 0.6669, 0.0513], ["Si", 0.3329, 0.0006, 0.0511], ["Si", 0.1665, 0.1671, 0.0513], ["Si", 0.3327, 0.5, 0.0514], ["Si", 0.4996, 0.8335, 0.0513], ["Si", 0.4999, 0.3328, 0.0521], ["Si", 0.667, 0.6667, 0.0524], ["Si", 0.8328, 0.0004, 0.0511], ["Si", 0.6664, 0.1664, 0.0515], ["Si", 0.8336, 0.5007, 0.0523], ["Si", 1.0, 0.8336, 0.052], ["Si", 0.9986, 0.3322, 0.0506], ["C", 0.1667, 0.5, 0.0645], ["C", 0.3333, 0.8333, 0.0645], ["C", 0.1667, 1.0, 0.0645], ["C", 0.3333, 0.3333, 0.0645], ["C", 0.5, 0.6667, 0.0645], ["C", 0.5, 0.1667, 0.0645], ["C", 0.6667, 0.5, 0.0645], ["C", 0.8333, 0.8333, 0.0645], ["C", 0.6667, 1.0, 0.0645], ["C", 0.8333, 0.3333, 0.0645], ["C", 0.0, 0.6667, 0.0645], ["C", 0.0, 0.1667, 0.0645], ["Si", 0.1667, 0.5, 0.1034], ["Si", 0.3333, 0.8333, 0.1034], ["Si", 0.1667, 1.0, 0.1034], ["Si", 0.3333, 0.3333, 0.1034], ["Si", 0.5, 0.6667, 0.1034], ["Si", 0.5, 0.1667, 0.1034], ["Si", 0.6667, 0.5, 0.1034], ["Si", 0.8333, 0.8333, 0.1034], ["Si", 0.6667, 1.0, 0.1034], ["Si", 0.8333, 0.3333, 0.1034], ["Si", 0.0, 0.6667, 0.1034], ["Si", 0.0, 0.1667, 0.1034], ["C", 0.1667, 0.6667, 0.1163], ["C", 0.3333, 0.0, 0.1163], ["C", 0.1667, 0.1667, 0.1163], ["C", 0.3333, 0.5, 0.1163], ["C", 0.5, 0.8333, 0.1163], ["C", 0.5, 0.3333, 0.1163], ["C", 0.6667, 0.6667, 0.1163], ["C", 0.8333, 0.0, 0.1163], ["C", 0.6667, 0.1667, 0.1163], ["C", 0.8333, 0.5, 0.1163], ["C", 0.0, 0.8333, 0.1163], ["C", 0.0, 0.3333, 0.1163], ["Si", 0.1667, 0.6667, 0.1551], ["Si", 0.3333, 0.0, 0.1551], ["Si", 0.1667, 0.1667, 0.1551], ["Si", 0.3333, 0.5, 0.1551], ["Si", 0.5, 0.8333, 0.1551], ["Si", 0.5, 0.3333, 0.1551], ["Si", 0.6667, 0.6667, 0.1551], ["Si", 0.8333, 0.0, 0.1551], ["Si", 0.6667, 0.1667, 0.1551], ["Si", 0.8333, 0.5, 0.1551], ["Si", 0.0, 0.8333, 0.1551], ["Si", 0.0, 0.3333, 0.1551], ["C", 1.0, 0.5, 0.1679], ["C", 0.1667, 0.8333, 0.1679], ["C", 0.0, 0.0, 0.1679], ["C", 0.1667, 0.3333, 0.1679], ["C", 0.3333, 0.6667, 0.1679], ["C", 0.3333, 0.1667, 0.1679], ["C", 0.5, 0.5, 0.1679], ["C", 0.6667, 0.8333, 0.1679], ["C", 0.5, 1.0, 0.1679], ["C", 0.6667, 0.3333, 0.1679], ["C", 0.8333, 0.6667, 0.1679], ["C", 0.8333, 0.1667, 0.1679], ["Si", 1.0, 0.5, 0.2067], ["Si", 0.1667, 0.8333, 0.2067], ["Si", 0.0, 0.0, 0.2067], ["Si", 0.1667, 0.3333, 0.2067], ["Si", 0.3333, 0.6667, 0.2067], ["Si", 0.3333, 0.1667, 0.2067], ["Si", 0.5, 0.5, 0.2067], ["Si", 0.6667, 0.8333, 0.2067], ["Si", 0.5, 1.0, 0.2067], ["Si", 0.6667, 0.3333, 0.2067], ["Si", 0.8333, 0.6667, 0.2067], ["Si", 0.8333, 0.1667, 0.2067], ["C", 0.1667, 0.6667, 0.2197], ["C", 0.3333, 0.0, 0.2197], ["C", 0.1667, 0.1667, 0.2197], ["C", 0.3333, 0.5, 0.2197], ["C", 0.5, 0.8333, 0.2197], ["C", 0.5, 0.3333, 0.2197], ["C", 0.6667, 0.6667, 0.2197], ["C", 0.8333, 0.0, 0.2197], ["C", 0.6667, 0.1667, 0.2197], ["C", 0.8333, 0.5, 0.2197], ["C", 0.0, 0.8333, 0.2197], ["C", 0.0, 0.3333, 0.2197], ["H", 0.1667, 0.6667, 0.2416], ["H", 0.3333, 0.0, 0.2416], ["H", 0.1667, 0.1667, 0.2416], ["H", 0.3333, 0.5, 0.2416], ["H", 0.5, 0.8333, 0.2416], ["H", 0.5, 0.3333, 0.2416], ["H", 0.6667, 0.6667, 0.2416], ["H", 0.8333, 0.0, 0.2416], ["H", 0.6667, 0.1667, 0.2416], ["H", 0.8333, 0.5, 0.2416], ["H", 0.0, 0.8333, 0.2416], ["H", 0.0, 0.3333, 0.2416], ["O", 0.9783, 0.5044, 0.5956], ["O", 0.4965, 0.0093, 0.9655], ["Nb", 0.9653, 0.4269, 0.6813], ["O", 0.6066, 0.403, 0.8762], ["Nb", 0.5106, 0.3091, 0.6236], ["O", 0.8263, 0.8104, 0.9235], ["Si", 0.5506, 0.4719, 0.8527], ["O", 0.0016, 0.9881, 0.9664], ["O", 0.5503, 0.6239, 0.8584], ["Nb", 0.6623, 0.6618, 0.9405], ["Nb", 0.9523, 0.7707, 0.7606], ["Si", 0.168, 0.8611, 0.6303], ["O", 0.3878, 0.3476, 0.8439], ["O", 0.0258, 0.7069, 0.64], ["O", 0.9762, 0.6629, 0.9199], ["O", 0.3154, 0.8869, 0.6443], ["O", 0.5248, 0.7564, 0.7609], ["Nb", 0.5085, 0.1206, 0.7264], ["O", 0.1469, 0.9952, 0.6398], ["O", 0.6953, 0.5166, 0.9265], ["O", 0.0126, 0.2707, 0.8779], ["O", 0.4947, 0.0465, 0.9021], ["O", 0.4918, 0.157, 0.6427], ["O", 0.5222, 0.8503, 0.9241], ["Si", 0.0833, 0.6917, 0.8932], ["O", 0.1982, 0.3512, 0.5972], ["O", 0.3369, 0.6275, 0.5963], ["O", 0.8407, 0.4918, 0.695], ["O", 0.016, 0.0396, 0.5953], ["O", 0.681, 0.9166, 0.8577], ["O", 0.4674, 0.5778, 0.9254], ["O", 0.1747, 0.8482, 0.597], ["O", 0.5167, 0.986, 0.7454], ["O", 0.6612, 0.3416, 0.595], ["Nb", 0.8283, 0.452, 0.939], ["O", 0.8987, 0.4026, 0.6448], ["O", 0.6253, 0.5126, 0.7207], ["Nb", 0.5003, 0.8841, 0.7878], ["O", 0.6207, 0.5757, 0.7754], ["O", 0.6614, 0.8661, 0.5972], ["O", 0.3433, 0.2031, 0.9659], ["O", 0.7421, 0.1972, 0.8661], ["O", 0.9444, 0.9785, 0.874], ["O", 0.6781, 0.4704, 0.6392], ["Nb", 0.5907, 0.2108, 0.88], ["O", 0.5123, 0.0026, 0.5942], ["O", 0.7994, 0.1464, 0.5966], ["Si", 0.4749, 0.9935, 0.6585], ["O", 0.4707, 0.6286, 0.7094], ["O", 0.3192, 0.6644, 0.9653], ["O", 0.3521, 0.1276, 0.7443], ["O", 0.6589, 0.0366, 0.7953], ["O", 0.6778, 0.2593, 0.9214], ["O", 0.5179, 0.497, 0.9686], ["O", 0.7818, 0.1387, 0.9639], ["O", 0.8366, 0.6777, 0.9673], ["O", 0.4736, 0.7689, 0.8208], ["Nb", 0.6236, 0.0631, 0.9346], ["O", 0.46, 0.8412, 0.6763], ["O", 0.3792, 0.5751, 0.644], ["Si", 0.3369, 0.1783, 0.8391], ["O", 0.6758, 0.3011, 0.7321], ["O", 0.4661, 0.1484, 0.8488], ["Nb", 0.1436, 0.159, 0.6248], ["O", 0.4867, 0.074, 0.6887], ["Si", 0.751, 0.472, 0.7233], ["Nb", 0.3419, 0.3529, 0.9431], ["O", 0.2427, 0.7541, 0.9078], ["Nb", 0.3747, 0.648, 0.6795], ["Si", 0.6013, 0.7706, 0.8395], ["O", 0.8366, 0.6541, 0.5958], ["O", 0.3501, 0.1821, 0.5951], ["Nb", 0.8372, 0.0784, 0.8769], ["O", 0.7138, 0.7688, 0.8168], ["O", 0.8742, 0.5814, 0.7441], ["Nb", 0.8702, 0.54, 0.6233], ["O", 0.2993, 0.1421, 0.8068], ["O", 0.6575, 0.7985, 0.9672], ["O", 0.1428, 0.8363, 0.9659], ["O", 0.1757, 0.5629, 0.6862], ["O", 0.4891, 0.4969, 0.5961], ["O", 0.619, 0.0111, 0.6413], ["O", 0.6561, 0.5016, 0.8261], ["Si", 0.0844, 0.96, 0.8786], ["O", 0.0677, 0.8016, 0.8722], ["O", 0.9397, 0.3906, 0.9184], ["Si", 0.6521, 0.0069, 0.6094], ["Si", 0.3507, 0.495, 0.6136], ["O", 0.2017, 0.077, 0.8583], ["Nb", 0.3481, 0.6812, 0.9272], ["Si", 0.7162, 0.6299, 0.804], ["O", 0.9131, 0.2644, 0.6966], ["Si", 0.0576, 0.4181, 0.8948], ["O", 0.1406, 0.8259, 0.7526], ["O", 0.2162, 0.4901, 0.9095], ["O", 0.9793, 0.5087, 0.9666], ["O", 0.1181, 0.9721, 0.912], ["O", 0.0438, 0.1999, 0.6464], ["O", 0.7791, 0.0574, 0.9118], ["Nb", 0.2467, 0.0168, 0.7757], ["O", 0.3189, 0.2722, 0.9118], ["O", 0.8845, 0.687, 0.7955], ["O", 0.3455, 0.3369, 0.634], ["O", 0.3394, 0.9212, 0.791], ["Nb", 0.6084, 0.664, 0.7419], ["O", 0.6906, 0.3542, 0.9686], ["O", 0.0542, 0.5474, 0.8766], ["Nb", 0.0091, 0.8552, 0.9414], ["O", 0.1797, 0.3361, 0.9644], ["O", 0.0521, 0.9718, 0.7761], ["O", 0.8049, 0.7994, 0.7397]]}, "structure_after_r2scan": {"lattice_angstrom": [[9.228, 5.328, 0.0], [-9.228, 5.328, 0.0], [0.0, 0.0, 48.717]], "sites_fractional": [["Si", 0.9964, 0.5, 0.5627], ["Si", 0.1662, 0.835, 0.564], ["Si", 0.0029, 0.0076, 0.5634], ["Si", 0.1709, 0.3353, 0.5631], ["Si", 0.3332, 0.6651, 0.5617], ["Si", 0.336, 0.1683, 0.5626], ["Si", 0.5001, 0.4997, 0.5617], ["Si", 0.6656, 0.8344, 0.5626], ["Si", 0.4983, 0.9983, 0.561], ["Si", 0.6659, 0.3329, 0.5618], ["Si", 0.8328, 0.6637, 0.5634], ["Si", 0.8265, 0.1613, 0.5639], ["C", 0.1661, 0.6675, 0.5507], ["C", 0.3319, 0.9995, 0.55], ["C", 0.17, 0.1699, 0.5498], ["C", 0.3333, 0.4994, 0.5488], ["C", 0.4984, 0.8313, 0.5489], ["C", 0.5006, 0.3345, 0.5493], ["C", 0.6672, 0.6676, 0.5507], ["C", 0.8335, 0.0002, 0.55], ["C", 0.6659, 0.1666, 0.5492], ["C", 0.8322, 0.4993, 0.5489], ["C", 0.9994, 0.8356, 0.5515], ["C", 0.999, 0.3308, 0.5522], ["Si", 0.1665, 0.6672, 0.5113], ["Si", 0.3328, 0.9998, 0.511], ["Si", 0.1674, 0.1676, 0.511], ["Si", 0.3331, 0.4994, 0.5105], ["Si", 0.4996, 0.8326, 0.5106], ["Si", 0.4999, 0.3334, 0.5107], ["Si", 0.667, 0.667, 0.5112], ["Si", 0.8334, 1.0, 0.5112], ["Si", 0.6669, 0.1669, 0.5107], ["Si", 0.833, 0.4998, 0.5107], ["Si", 0.9997, 0.8338, 0.5117], ["Si", 0.9995, 0.3321, 0.5117], ["C", 0.1667, 0.5, 0.498], ["C", 0.3333, 0.8333, 0.498], ["C", 0.1667, 1.0, 0.498], ["C", 0.3333, 0.3333, 0.498], ["C", 0.5, 0.6667, 0.498], ["C", 0.5, 0.1667, 0.498], ["C", 0.6667, 0.5, 0.498], ["C", 0.8333, 0.8333, 0.498], ["C", 0.6667, 1.0, 0.498], ["C", 0.8333, 0.3333, 0.498], ["C", 0.0, 0.6667, 0.498], ["C", 0.0, 0.1667, 0.498], ["Si", 0.1667, 0.5, 0.4591], ["Si", 0.3333, 0.8333, 0.4591], ["Si", 0.1667, 1.0, 0.4591], ["Si", 0.3333, 0.3333, 0.4591], ["Si", 0.5, 0.6667, 0.4591], ["Si", 0.5, 0.1667, 0.4591], ["Si", 0.6667, 0.5, 0.4591], ["Si", 0.8333, 0.8333, 0.4591], ["Si", 0.6667, 1.0, 0.4591], ["Si", 0.8333, 0.3333, 0.4591], ["Si", 0.0, 0.6667, 0.4591], ["Si", 0.0, 0.1667, 0.4591], ["C", 0.1667, 0.6667, 0.4462], ["C", 0.3333, 0.0, 0.4462], ["C", 0.1667, 0.1667, 0.4462], ["C", 0.3333, 0.5, 0.4462], ["C", 0.5, 0.8333, 0.4462], ["C", 0.5, 0.3333, 0.4462], ["C", 0.6667, 0.6667, 0.4462], ["C", 0.8333, 0.0, 0.4462], ["C", 0.6667, 0.1667, 0.4462], ["C", 0.8333, 0.5, 0.4462], ["C", 0.0, 0.8333, 0.4462], ["C", 0.0, 0.3333, 0.4462], ["Si", 0.1667, 0.6667, 0.4075], ["Si", 0.3333, 0.0, 0.4075], ["Si", 0.1667, 0.1667, 0.4075], ["Si", 0.3333, 0.5, 0.4075], ["Si", 0.5, 0.8333, 0.4075], ["Si", 0.5, 0.3333, 0.4075], ["Si", 0.6667, 0.6667, 0.4075], ["Si", 0.8333, 0.0, 0.4075], ["Si", 0.6667, 0.1667, 0.4075], ["Si", 0.8333, 0.5, 0.4075], ["Si", 0.0, 0.8333, 0.4075], ["Si", 0.0, 0.3333, 0.4075], ["C", 1.0, 0.5, 0.3947], ["C", 0.1667, 0.8333, 0.3947], ["C", 0.0, 0.0, 0.3947], ["C", 0.1667, 0.3333, 0.3947], ["C", 0.3333, 0.6667, 0.3947], ["C", 0.3333, 0.1667, 0.3947], ["C", 0.5, 0.5, 0.3947], ["C", 0.6667, 0.8333, 0.3947], ["C", 0.5, 1.0, 0.3947], ["C", 0.6667, 0.3333, 0.3947], ["C", 0.8333, 0.6667, 0.3947], ["C", 0.8333, 0.1667, 0.3947], ["Si", 1.0, 0.5, 0.3558], ["Si", 0.1667, 0.8333, 0.3558], ["Si", 0.0, 0.0, 0.3558], ["Si", 0.1667, 0.3333, 0.3558], ["Si", 0.3333, 0.6667, 0.3558], ["Si", 0.3333, 0.1667, 0.3558], ["Si", 0.5, 0.5, 0.3558], ["Si", 0.6667, 0.8333, 0.3558], ["Si", 0.5, 1.0, 0.3558], ["Si", 0.6667, 0.3333, 0.3558], ["Si", 0.8333, 0.6667, 0.3558], ["Si", 0.8333, 0.1667, 0.3558], ["C", 0.1667, 0.6667, 0.3428], ["C", 0.3333, 0.0, 0.3428], ["C", 0.1667, 0.1667, 0.3428], ["C", 0.3333, 0.5, 0.3428], ["C", 0.5, 0.8333, 0.3428], ["C", 0.5, 0.3333, 0.3428], ["C", 0.6667, 0.6667, 0.3428], ["C", 0.8333, 0.0, 0.3428], ["C", 0.6667, 0.1667, 0.3428], ["C", 0.8333, 0.5, 0.3428], ["C", 0.0, 0.8333, 0.3428], ["C", 0.0, 0.3333, 0.3428], ["H", 0.1667, 0.6667, 0.3209], ["H", 0.3333, 0.0, 0.3209], ["H", 0.1667, 0.1667, 0.3209], ["H", 0.3333, 0.5, 0.3209], ["H", 0.5, 0.8333, 0.3209], ["H", 0.5, 0.3333, 0.3209], ["H", 0.6667, 0.6667, 0.3209], ["H", 0.8333, 0.0, 0.3209], ["H", 0.6667, 0.1667, 0.3209], ["H", 0.8333, 0.5, 0.3209], ["H", 0.0, 0.8333, 0.3209], ["H", 0.0, 0.3333, 0.3209], ["Si", 0.9959, 0.5001, 0.9998], ["Si", 0.1634, 0.8324, 0.9997], ["Si", 0.0001, 0.9983, 0.0], ["Si", 0.1655, 0.332, 0.9986], ["Si", 0.3314, 0.6655, 0.9997], ["Si", 0.3348, 0.1721, 0.9992], ["Si", 0.5036, 0.4986, 0.0019], ["Si", 0.6658, 0.827, 0.9999], ["Si", 0.4991, 0.0015, 0.9992], ["Si", 0.6697, 0.3354, 0.0013], ["Si", 0.8341, 0.6669, 0.0014], ["Si", 0.824, 0.1602, 0.9974], ["C", 0.1657, 0.6662, 0.0122], ["C", 0.3318, 0.001, 0.0113], ["C", 0.1656, 0.1666, 0.0123], ["C", 0.3331, 0.4993, 0.0122], ["C", 0.4995, 0.8331, 0.0116], ["C", 0.501, 0.3318, 0.0137], ["C", 0.6674, 0.665, 0.0142], ["C", 0.832, 0.9985, 0.0115], ["C", 0.6648, 0.1653, 0.0129], ["C", 0.8338, 0.5015, 0.0142], ["C", 0.9998, 0.8333, 0.0137], ["C", 0.9961, 0.3301, 0.0105], ["Si", 0.1663, 0.6665, 0.0514], ["Si", 0.3331, 0.0005, 0.051], ["Si", 0.1664, 0.1667, 0.0513], ["Si", 0.3329, 0.4998, 0.0514], ["Si", 0.5, 0.8334, 0.0511], ["Si", 0.5001, 0.3326, 0.052], ["Si", 0.667, 0.6663, 0.0523], ["Si", 0.8331, 0.0001, 0.051], ["Si", 0.6664, 0.1661, 0.0515], ["Si", 0.8334, 0.5004, 0.0522], ["Si", 1.0, 0.8333, 0.0519], ["Si", 0.9988, 0.332, 0.0506], ["C", 0.1667, 0.5, 0.0645], ["C", 0.3333, 0.8333, 0.0645], ["C", 0.1667, 1.0, 0.0645], ["C", 0.3333, 0.3333, 0.0645], ["C", 0.5, 0.6667, 0.0645], ["C", 0.5, 0.1667, 0.0645], ["C", 0.6667, 0.5, 0.0645], ["C", 0.8333, 0.8333, 0.0645], ["C", 0.6667, 1.0, 0.0645], ["C", 0.8333, 0.3333, 0.0645], ["C", 0.0, 0.6667, 0.0645], ["C", 0.0, 0.1667, 0.0645], ["Si", 0.1667, 0.5, 0.1034], ["Si", 0.3333, 0.8333, 0.1034], ["Si", 0.1667, 1.0, 0.1034], ["Si", 0.3333, 0.3333, 0.1034], ["Si", 0.5, 0.6667, 0.1034], ["Si", 0.5, 0.1667, 0.1034], ["Si", 0.6667, 0.5, 0.1034], ["Si", 0.8333, 0.8333, 0.1034], ["Si", 0.6667, 1.0, 0.1034], ["Si", 0.8333, 0.3333, 0.1034], ["Si", 0.0, 0.6667, 0.1034], ["Si", 0.0, 0.1667, 0.1034], ["C", 0.1667, 0.6667, 0.1163], ["C", 0.3333, 0.0, 0.1163], ["C", 0.1667, 0.1667, 0.1163], ["C", 0.3333, 0.5, 0.1163], ["C", 0.5, 0.8333, 0.1163], ["C", 0.5, 0.3333, 0.1163], ["C", 0.6667, 0.6667, 0.1163], ["C", 0.8333, 0.0, 0.1163], ["C", 0.6667, 0.1667, 0.1163], ["C", 0.8333, 0.5, 0.1163], ["C", 0.0, 0.8333, 0.1163], ["C", 0.0, 0.3333, 0.1163], ["Si", 0.1667, 0.6667, 0.1551], ["Si", 0.3333, 0.0, 0.1551], ["Si", 0.1667, 0.1667, 0.1551], ["Si", 0.3333, 0.5, 0.1551], ["Si", 0.5, 0.8333, 0.1551], ["Si", 0.5, 0.3333, 0.1551], ["Si", 0.6667, 0.6667, 0.1551], ["Si", 0.8333, 0.0, 0.1551], ["Si", 0.6667, 0.1667, 0.1551], ["Si", 0.8333, 0.5, 0.1551], ["Si", 0.0, 0.8333, 0.1551], ["Si", 0.0, 0.3333, 0.1551], ["C", 1.0, 0.5, 0.1679], ["C", 0.1667, 0.8333, 0.1679], ["C", 0.0, 0.0, 0.1679], ["C", 0.1667, 0.3333, 0.1679], ["C", 0.3333, 0.6667, 0.1679], ["C", 0.3333, 0.1667, 0.1679], ["C", 0.5, 0.5, 0.1679], ["C", 0.6667, 0.8333, 0.1679], ["C", 0.5, 1.0, 0.1679], ["C", 0.6667, 0.3333, 0.1679], ["C", 0.8333, 0.6667, 0.1679], ["C", 0.8333, 0.1667, 0.1679], ["Si", 1.0, 0.5, 0.2067], ["Si", 0.1667, 0.8333, 0.2067], ["Si", 0.0, 0.0, 0.2067], ["Si", 0.1667, 0.3333, 0.2067], ["Si", 0.3333, 0.6667, 0.2067], ["Si", 0.3333, 0.1667, 0.2067], ["Si", 0.5, 0.5, 0.2067], ["Si", 0.6667, 0.8333, 0.2067], ["Si", 0.5, 1.0, 0.2067], ["Si", 0.6667, 0.3333, 0.2067], ["Si", 0.8333, 0.6667, 0.2067], ["Si", 0.8333, 0.1667, 0.2067], ["C", 0.1667, 0.6667, 0.2197], ["C", 0.3333, 0.0, 0.2197], ["C", 0.1667, 0.1667, 0.2197], ["C", 0.3333, 0.5, 0.2197], ["C", 0.5, 0.8333, 0.2197], ["C", 0.5, 0.3333, 0.2197], ["C", 0.6667, 0.6667, 0.2197], ["C", 0.8333, 0.0, 0.2197], ["C", 0.6667, 0.1667, 0.2197], ["C", 0.8333, 0.5, 0.2197], ["C", 0.0, 0.8333, 0.2197], ["C", 0.0, 0.3333, 0.2197], ["H", 0.1667, 0.6667, 0.2416], ["H", 0.3333, 0.0, 0.2416], ["H", 0.1667, 0.1667, 0.2416], ["H", 0.3333, 0.5, 0.2416], ["H", 0.5, 0.8333, 0.2416], ["H", 0.5, 0.3333, 0.2416], ["H", 0.6667, 0.6667, 0.2416], ["H", 0.8333, 0.0, 0.2416], ["H", 0.6667, 0.1667, 0.2416], ["H", 0.8333, 0.5, 0.2416], ["H", 0.0, 0.8333, 0.2416], ["H", 0.0, 0.3333, 0.2416], ["O", 0.9803, 0.5014, 0.5957], ["O", 0.5022, 0.009, 0.9652], ["Nb", 0.9594, 0.3366, 0.6738], ["O", 0.6184, 0.3854, 0.8734], ["Nb", 0.5069, 0.2815, 0.6259], ["O", 0.832, 0.8065, 0.9232], ["Si", 0.572, 0.4525, 0.8478], ["O", 0.0053, 0.9843, 0.9662], ["O", 0.5688, 0.6026, 0.8535], ["Nb", 0.6668, 0.6596, 0.9403], ["Nb", 0.0179, 0.7709, 0.7598], ["Si", 0.155, 0.8476, 0.6306], ["O", 0.4122, 0.3263, 0.8377], ["O", 0.0145, 0.6914, 0.6398], ["O", 0.9802, 0.656, 0.9198], ["O", 0.3016, 0.8757, 0.6453], ["O", 0.5785, 0.7512, 0.7556], ["Nb", 0.6158, 0.1297, 0.7207], ["O", 0.1256, 0.9785, 0.64], ["O", 0.6982, 0.5124, 0.9264], ["O", 0.0204, 0.2608, 0.8798], ["O", 0.5022, 0.0367, 0.9016], ["O", 0.5029, 0.1324, 0.6428], ["O", 0.5294, 0.8453, 0.9253], ["Si", 0.0899, 0.6831, 0.8936], ["O", 0.204, 0.3558, 0.5985], ["O", 0.3361, 0.6428, 0.5954], ["O", 0.9185, 0.4751, 0.691], ["O", 0.0213, 0.0491, 0.5962], ["O", 0.7031, 0.895, 0.8569], ["O", 0.4726, 0.5746, 0.9248], ["O", 0.1693, 0.8419, 0.5975], ["O", 0.6385, 0.0135, 0.7427], ["O", 0.66, 0.3333, 0.5955], ["Nb", 0.8303, 0.4465, 0.9391], ["O", 0.8883, 0.3714, 0.6416], ["O", 0.7139, 0.5385, 0.7131], ["Nb", 0.5907, 0.8927, 0.7833], ["O", 0.6539, 0.5543, 0.7717], ["O", 0.6572, 0.8507, 0.5962], ["O", 0.3426, 0.2023, 0.9659], ["O", 0.7541, 0.1802, 0.8649], ["O", 0.9664, 0.9769, 0.8745], ["O", 0.673, 0.4489, 0.6411], ["Nb", 0.6022, 0.1942, 0.8785], ["O", 0.5082, 0.9912, 0.5943], ["O", 0.7915, 0.1315, 0.5974], ["Si", 0.4649, 0.9517, 0.6588], ["O", 0.4964, 0.5981, 0.7059], ["O", 0.3215, 0.6614, 0.9656], ["O", 0.4454, 0.1094, 0.7411], ["O", 0.7621, 0.0141, 0.7936], ["O", 0.6818, 0.2505, 0.9211], ["O", 0.5188, 0.496, 0.9683], ["O", 0.7875, 0.1361, 0.9641], ["O", 0.8387, 0.675, 0.9672], ["O", 0.5179, 0.7675, 0.8157], ["Nb", 0.6326, 0.0584, 0.935], ["O", 0.4197, 0.7816, 0.6745], ["O", 0.3766, 0.5407, 0.6418], ["Si", 0.353, 0.1535, 0.8361], ["O", 0.7427, 0.3272, 0.7309], ["O", 0.481, 0.1253, 0.8471], ["Nb", 0.1436, 0.1554, 0.6275], ["O", 0.5089, 0.0368, 0.6883], ["Si", 0.8332, 0.4883, 0.7172], ["Nb", 0.3401, 0.3514, 0.9429], ["O", 0.2486, 0.7476, 0.9084], ["Nb", 0.3696, 0.5938, 0.6795], ["Si", 0.6321, 0.7565, 0.8363], ["O", 0.8278, 0.641, 0.5966], ["O", 0.3442, 0.1767, 0.5961], ["Nb", 0.849, 0.0655, 0.8769], ["O", 0.7476, 0.7515, 0.8146], ["O", 0.963, 0.61, 0.7365], ["Nb", 0.8613, 0.5221, 0.6234], ["O", 0.3093, 0.099, 0.8046], ["O", 0.6626, 0.7968, 0.967], ["O", 0.1453, 0.831, 0.9661], ["O", 0.1734, 0.4649, 0.6858], ["O", 0.4844, 0.4968, 0.596], ["O", 0.6045, 0.9643, 0.6411], ["O", 0.6867, 0.4853, 0.8225], ["Si", 0.1041, 0.9557, 0.8786], ["O", 0.08, 0.7944, 0.8721], ["O", 0.9414, 0.3815, 0.9193], ["Si", 0.6445, 0.987, 0.609], ["Si", 0.3514, 0.5129, 0.6095], ["O", 0.2238, 0.0687, 0.8579], ["Nb", 0.3541, 0.6764, 0.9277], ["Si", 0.7476, 0.6147, 0.8003], ["O", 0.8189, 0.1899, 0.6929], ["Si", 0.0622, 0.408, 0.8963], ["O", 0.2068, 0.7995, 0.7675], ["O", 0.2184, 0.4791, 0.9122], ["O", 0.9792, 0.5068, 0.9668], ["O", 0.131, 0.9638, 0.9123], ["O", 0.0455, 0.2119, 0.6498], ["O", 0.7864, 0.0465, 0.9116], ["Nb", 0.3241, 0.0097, 0.7714], ["O", 0.3153, 0.2644, 0.9124], ["O", 0.9183, 0.6815, 0.7921], ["O", 0.3384, 0.2768, 0.6416], ["O", 0.4663, 0.9757, 0.7869], ["Nb", 0.6579, 0.65, 0.7379], ["O", 0.6916, 0.3487, 0.9682], ["O", 0.0612, 0.5372, 0.8777], ["Nb", 0.0143, 0.8511, 0.9415], ["O", 0.1787, 0.3335, 0.9648], ["O", 0.1323, 0.9769, 0.7582], ["O", 0.8488, 0.7869, 0.7417]]}, "definitions": "The barrier for holes is the channel's valence edge less the insulator's, and that for electrons is the insulator's conduction edge less the channel's. By our own rule, the glass's valence edge passes over one filled level for every 20 anions, which in oxides usually puts it 0.2 to 0.7 eV under the highest, and with nitrogen can put it further. Its conduction edge passes over up to as many empty levels that are spread over fewer than ten atoms.", "run_times": ["r²SCAN and HSE06 on the channel's crystal (8 atoms): 8 s on 16 vCPUs (Intel Xeon).", "melt, quench and vibrations of the glass with PET-MAD, 6 runs (99 atoms): 994 to 1,351 s each on 4 vCPUs (Intel Xeon).", "r²SCAN relaxation of the glass in the DFT code, 6 runs (99 atoms): 236 to 1,451 s each on 16 vCPUs (AMD EPYC, Intel Xeon).", "levels of the glass in the DFT code, once with HSE06 and twice with dielectric-dependent PBE0, 6 runs (99 atoms): 234 to 504 s each on 16 vCPUs (AMD EPYC, Intel Xeon).", "melt and quench of the insulator on the channel with PET-MAD, 10 runs (279 atoms): 1,383 to 2,145 s each on 16 vCPUs (AMD EPYC).", "r²SCAN relaxation of the stack in the DFT code, 10 runs (375 atoms): 219 to 672 s each on 16 vCPUs (AMD EPYC, Intel Xeon)."]}